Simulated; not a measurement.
{"formula": "Ni3PtO6", "space_group": "P2_1/c", "property": "band gap", "method": {"name": "HSE06, without phonons or spin–orbit coupling", "program": "dft", "known_error": "In our tests HSE06 and r²SCAN disagreed on which magnets are half-metals, as on Co₂MnSi and Co₂FeSi, and we have no test of one spin's gap against measurement."}, "notes": ["HSE06 exaggerates a metal's splitting of the spins, and can make a half-metal of one that really has no such gap, or no moments.", "The calculation keeps the crystal's symmetry, so it could miss a gap that needs orbitals or charges to order, or atoms to pair.", "Spin–orbit coupling, which is left out, can open a gap in a partly filled 4d or 5d shell.", "The remaining notes are on the crystal's structure and ground state.", "r²SCAN+U can choose the wrong magnetic order, or give one to a crystal that really has none."], "caution": "The crystal's structure or ground state is in some doubt; see the notes after the results.", "values": {"band_gap_eV": 0.0, "gap_of_one_spin_eV": 2.68, "sizes_of_the_largest_moments_within_atomic_spheres_μB": {"Ni": 1.48, "Pt": 0.1}}, "structure": {"cell": {"a": 5.085, "b": 5.113, "c": 9.105, "beta": 123.36}, "sites": [["Ni", "2a", 0, 0, 0], ["Ni", "4e", 0.2009, 0.0566, 0.7032], ["Pt", "2d", 0.5, 0, 0.5], ["O", "4e", 0.1253, 0.1771, 0.4627], ["O", "4e", 0.1968, 0.6962, 0.39], ["O", "4e", 0.4151, 0.1029, 0.2687]], "relaxed_in": "r²SCAN+U (U = 2.4 eV on Ni)", "starting_structure": "a calculated one from the Alexandria database"}, "ground_state": {"method": "r²SCAN+U", "program": "dft", "energy_above_hull_meV_per_atom": 102, "band_gap_eV": 0.0, "band_gap_with_spin_orbit_eV": 0.0, "magnetic_order": "ferromagnetic"}, "notes_on_the_results": {"notes": ["The bands touch, cross or nearly do, so any gap is under 0.05 eV.", "The band edges aren't followed once the gap has closed, so how far the bands overlap or have crossed is unknown.", "It is a half-metal in HSE06: the minority spin has a gap of 2.68 eV, with the Fermi level about 0.7 eV above the gap's lower edge.", "In r²SCAN+U it is a half-metal too.", "The remaining notes are on the crystal's structure and ground state.", "Another structure of this formula, one from Alexandria in space group R3, lies 85 meV per atom below the crystal.", "The crystal comes out as a metal with its U, which suits insulators: a U favours moments, and an order of charges or orbitals that would open a gap can be missed."]}, "run_times": {"this_property": ["HSE06 single point with band energies, 2 runs (20 atoms, 72 k-points, bands at 14 k-points, spin-polarised): 88 s to 2.6 min each on 16 vCPUs.", "PBEsol+U single point, 2 runs (20 atoms, 18 k-points, spin-polarised): 6 to 7 s each on 4 vCPUs (AMD EPYC).", "PBEsol+U search for the lowest filling of the orbitals (20 atoms, 18 k-points, spin-polarised, light settings): 19 s on 4 vCPUs (AMD EPYC).", "Together these used 68 vCPU-minutes."]}}